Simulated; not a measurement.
{"formula": "KPu2Br8", "space_group": "P-1", "property": "Bader charges", "method": {"name": "r²SCAN+U (U = 1 eV on Pu), with Bader's analysis of the density", "program": "our DFT code", "known_error": "In our tests on over 100 crystals, our DFT code's and VASP's mean charges of an element differed by 0.01 e in the median, and by about 0.3 e at most, in perchlorates, where our DFT code's match a calculation with all the electrons."}, "notes": ["A Bader charge is not an oxidation state: in a salt it's usually smaller, and in an alloy it also counts how the atoms share the space.", "Our own script averages the atoms' charges, and gives any maximum of the density on a bond between two like atoms of a non-metal or metalloid to those atoms.", "Electrons between the atoms, as in an electride, count as an atom's unless the density has a maximum there.", "The values leave out spin–orbit coupling.", "The remaining notes are on the crystal's structure and ground state.", "An order of f orbitals can distort a crystal far more here than it really does.", "The ground state's two gaps alone don't show whether spin–orbit coupling has inverted the bands.", "r²SCAN+U can choose the wrong magnetic order, or give one to a crystal that really has none."], "caution": "The crystal's structure or ground state is in some doubt; see the notes after the results.", "structure": {"cell": {"a": 7.027, "b": 7.257, "c": 8.416, "alpha": 75.87, "beta": 82.89, "gamma": 77.62}, "sites": [["K", "1a", 0, 0, 0], ["Pu", "2i", 0.3101, 0.3207, 0.4374], ["Br", "2i", 0.0711, 0.7162, 0.3854], ["Br", "2i", 0.1605, 0.3005, 0.1596], ["Br", "2i", 0.3568, 0.9457, 0.6816], ["Br", "2i", 0.4172, 0.4263, 0.72]], "relaxed_in": "r²SCAN+U (U = 1 eV on Pu)", "starting_structure": "a calculated one from the Alexandria database"}, "values": {"mean_charges_e": {"K": 0.89, "Pu": 2.06, "Br": -0.63}, "mean_basin_volumes_Å3": {"K": 23.5, "Pu": 20.2, "Br": 39.2}}, "ground_state": {"method": "r²SCAN+U", "program": "our DFT code", "energy_above_hull_meV_per_atom": 32, "magnetic_order": "ferromagnetic", "kind_of_order_is_decided_in_this_method": false}, "notes_on_the_results": {"notes": ["The basins leave out 7% of the cell, where the density is under 0.001 electrons per bohr³.", "The remaining notes are on the crystal's structure and ground state.", "The crystal's relaxation moved far from the starting structure.", "The crystal's relaxation began in space group C2/m with 11 atoms in the primitive cell, and didn't keep that symmetry.", "The ground state's moments on plutonium are the spins alone, without the orbital moments that spin–orbit coupling brings. The real moments on plutonium, and their order, may be quite different, or they may vanish.", "The magnetic order is undecided, since the lowest states are too close to rank with confidence.", "The ground state's Fermi level lies about 0.1 eV above a gap of about 0.5 eV, with 1 electron between them for every 11 atoms, and about 0.2 eV below a gap of about 0.6 eV, with 1 hole between them for every 11 atoms.", "The crystal comes out as a metal with its U, which suits insulators: a U favours moments, and an order of charges or orbitals that would open a gap can be missed."]}, "run_times": {"this_property": ["Our DFT code, r²SCAN+U single point with Bader charges (11 atoms, 280 k-points, spin-polarised): 7.2 min on 16 vCPUs (Intel Xeon)."]}}